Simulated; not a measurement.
{"title": "GaCl₃(g) → GaCl₂* + Cl*, at two bonded surface atoms (bare Si and bare Si) on otherwise H-covered Si(110)", "sort": "dissociative adsorption", "process": "epitaxy on Si from the vapour, or its doping, pretreatment or contamination", "equation": "GaCl₃(g) → GaCl₂* + Cl*", "surface": "H-covered Si(110): unreconstructed. Each dangling bond bears H, except at the reacting site. The site is two bonded surface atoms (Si and Si), which are bare. What it costs to uncover a site isn't counted. In the equation, * marks a group on the surface.", "molecules": ["gallium trichloride"], "series": [{"series": "dissociative adsorption, as the reaction changes (crystal: Si; face: (110); cover of the other sites: H; at two bonded surface atoms (bare Si and bare Si))", "what_changes": "the reaction", "here": "GaCl₃(g) → GaCl₂* + Cl*"}, {"series": "dissociative adsorption, as the face changes (reaction: GaCl₃(g) → GaCl₂* + Cl*; crystal: Si; cover of the other sites: H)", "what_changes": "the face", "here": "(110), at two bonded surface atoms (bare Si and bare Si)"}, {"series": "dissociative adsorption, as the crystal changes (reaction: GaCl₃(g) → GaCl₂* + Cl*; face: (110); cover of the other sites: H; site: two bonded surface atoms)", "what_changes": "the crystal", "here": "Si, at two bonded surface atoms (bare Si and bare Si)"}, {"series": "dissociative adsorption, as the site changes (reaction: GaCl₃(g) → GaCl₂* + Cl*; crystal: Si; face: (110); cover of the other sites: H)", "what_changes": "the site", "here": "at two bonded surface atoms (bare Si and bare Si)"}], "method": {"slab": "The slab has 5 atomic layers, and was built at the bulk's r²SCAN+rVV10 lattice constants. Its lowest layer is held, as is the underside's ending of H. The top's reconstruction and cover were chosen, and weren't tested against others. For this record DFT relaxed all but the 24 held atoms of the slab's 82 (Si₆₀H₂₂), in a periodic cell of 11.53 by 10.87 Å at 90° (1.25 nm²) that is 27.5 Å high.", "dft": "Plane-wave PAW DFT in our DFT code, with a cutoff of 510 eV (around which the plane waves fade out), a 2×2 mesh of k-points shifted from Γ by 0.5 and 0.5 of a step, Gaussian smearing of 0.02 eV and a dipole correction. Each gas is one molecule in a box, at the same cutoff. Structures were converged on r²SCAN+rVV10's own forces, to 0.03 eV/Å unless a doubt says otherwise, by our optimiser, in which a learned potential only chooses the next point. Each energy is then a single point with a search for lower electronic states, magnetic ones included. The values in HSE06-D3(BJ), rev-vdW-DF2 and RPBE are such single points on r²SCAN+rVV10's structures, and not those methods' own minima or saddles. RPBE has no dispersion term, so can put a state that dispersion binds, as it does a large adsorbed molecule, far too high.", "search": "Paths were searched with the potential PET-MAD (PET-MAD-S 1.6, learned from r²SCAN without spin), with D3(BJ) added. From 2 choices of reacting atoms it relaxed 80 poses with the bonds half made, tried to climb from 2 of them to saddles, and drove the bonds from 10 other starts, and found 4 paths, repeats included. One of the lowest paths was then tried in DFT. A lower path, or another reaction altogether, may exist. Any barrier between the gas and the path's start wasn't searched for in DFT.", "clusters": "A value “on a cluster” is the slab's in HSE06-D3(BJ), plus the named method's less HSE06-D3(BJ)'s on H12Cl3GaSi6, which is cut from each structure around the reacting atoms, with H on its 10 cut bonds. A gas is its own cluster. Those runs are our DFT code's, all-electron and scalar-relativistic, with the functionals in x2c-TZVPPall with added diffuse functions, and with no counterpoise correction. CCSD(T) is on restricted Hartree–Fock orbitals, with a frozen core and frozen natural orbitals, in x2c-TZVPPall, and MP2 adds the step to x2c-QZVPPall with diffuse functions, without extrapolating. Whatever the cluster leaves out, such as most of a molecule's binding by dispersion, stays the hybrid's. As a test of the cut, the change from r²SCAN+rVV10 to HSE06-D3(BJ) in the reaction energy differs by 0.06 eV between cluster and slab, or 2% of that value.", "zero_point_terms": "They are harmonic, from the vibrations of 12 atoms at and around the reacting bonds, with all the others held. Each is for r²SCAN+rVV10's own states, and needn't suit a method whose value is between others."}, "known_errors": ["This sort of step missed our check against measurements. Against 3 measured activation energies of hydrides' and HCl's sticking on Si(001) and Ge(001), with zero-point terms added and the lowest of our mechanisms for each, r²SCAN+rVV10 was off by 0.33 eV on average (98% of their mean size), and too low in each. On the same structures the error was 0.26 eV (77%) in HSE06-D3(BJ), 0.21 eV (62%) in rev-vdW-DF2, 0.19 eV (57%) in RPBE. An apparent activation energy of sticking is only a rough measure of the saddle's energy from the gas.", "In 94 random steps of this kind, a second search with two to four times the tries found a path more than 0.1 eV lower, or one with no barrier, in 6, where barriers averaged 1.0 eV. Six slower ones hadn't ended, and neither search can find a mechanism that wasn't among its routes.", "On our structures, mostly of non-metals, VASP's single points repeated 133 of r²SCAN+rVV10's barriers to 0.008 eV on average (1% of their mean size), and 159 reaction energies to 0.012 eV (1%). A finer k-mesh moved such values by under 0.01 eV on average (under 1%), and by 0.17 eV at most.", "Energies are electronic ones, extrapolated to no smearing, with no zero-point, thermal or entropy terms and no spin–orbit coupling. They hold for this slab and coverage, and the slab's size wasn't varied for this case."], "reacting_bonds": {"site_and_mechanism": "GaCl₂ goes to a surface Si atom and Cl to the other", "bonds_to_form": ["Ga83–Si2", "Cl84–Si5"], "bonds_to_break": ["Ga83–Cl84"]}, "outcome": "No barrier was found along this path. DFT followed it downhill to the reacted state. It starts 0.39 eV below the reactants apart, with the gas's nearest atom 3.4 Å from one of the surface's.", "values": [{"quantity": "barrier from the path's start to its end", "definition": "No saddle was found, in r²SCAN+rVV10. The other methods didn't test that.", "eV": {"r²SCAN+rVV10": 0.0}}, {"quantity": "reaction energy", "definition": "The energy of the path's end less that of the reactants apart. It's negative where the step releases energy. The product is the minimum in which this path ends, and may not be the lowest.", "eV": {"r²SCAN+rVV10": -2.85, "CCSD(T) on a cluster": -2.91, "HSE06-D3(BJ)": -3.01, "rev-vdW-DF2": -2.67, "RPBE": -1.83, "ωB97M-V on a cluster": -2.96}, "agreement": "The slab's 3 methods with dispersion agree on the sign, and span 0.34 eV, or 12% of r²SCAN+rVV10's value. RPBE, without dispersion, has the same sign as r²SCAN+rVV10.", "zero_point_term_to_add_eV": {"r²SCAN+rVV10": 0.05}}], "states": {"about": "All of these are r²SCAN+rVV10's, unless a key names another method. An atom's number is its place in the cell, and a bonded neighbour is any atom within about 1.3 times the sum of the covalent radii, which at a saddle can be a mere contact. Energies count from the surface before the step, with any arriving gas far away. Stiff vibrations are the harmonic ones above 1300 cm⁻¹, of the atoms around the reacting bonds alone. Bader's charges are left out where their basins were doubtful, and on a slab with covalent bonds between like atoms, where their signs can mislead. Löwdin's are on another scale, and are too positive by the electrons that their orbitals miss, as their mean shows. A slab's gap and edges are those of the whole thin slab at its k-points, surface states and underside included, so they aren't the material's own. Those points omit Γ, so they can overstate even the slab's gap, and serve only to compare states. Where a molecule has no bound empty level, its LUMO is a state of its box. The dipole is the whole cell's, and is positive where its positive end is on top.", "in_order": [{"state": "the surface before the step", "is": "a minimum", "stiff_vibrations_per_cm": [2136, 2160], "bonded_neighbours_Å": {"Si2": "Si5 2.28, Si4 2.37, Si14 2.41", "Si5": "Si2 2.28, Si17 2.32, Si3 2.34"}, "loewdin_charges_e": {"Si2": -0.14, "Si5": 0.22, "mean of all atoms": 0.04}, "gap_eV": {"r²SCAN+rVV10": 1.0, "HSE06-D3(BJ)": 1.41}, "band_edges_from_the_vacuum_eV": {"r²SCAN+rVV10": {"highest_filled": -5.14, "lowest_empty": -4.15}, "HSE06-D3(BJ)": {"highest_filled": -5.35, "lowest_empty": -3.94}}, "dipole_e_Å": -0.07}, {"state": "the arriving gas", "is": "a molecule of GaCl₃", "lengths_Å": {"Ga83–Cl84": 2.1}, "bonded_neighbours_Å": {"Ga83": "Cl84 2.10, Cl85 2.10, Cl86 2.10", "Cl84": "Ga83 2.10"}, "loewdin_charges_e": {"Ga83": 0.85, "Cl84": -0.21, "mean of all atoms": 0.05}, "homo_lumo_gap_eV": {"r²SCAN+rVV10": 5.66, "HSE06-D3(BJ)": 6.6}}, {"state": "the path's start", "is": "no minimum, but the point from which DFT's free relaxation began, as the potential's search placed it", "energy_eV": -0.39, "lengths_Å": {"Ga83–Si2": 3.77, "Cl84–Si5": 4.4, "Ga83–Cl84": 2.11}}, {"state": "the path's end", "is": "a minimum", "energy_eV": -2.85, "lengths_Å": {"Ga83–Si2": 2.38, "Cl84–Si5": 2.09, "Ga83–Cl84": 3.77}, "stiff_vibrations_per_cm": [2163, 2174], "bonded_neighbours_Å": {"Si2": "Si5 2.34, Si4 2.35, Si14 2.35, Ga83 2.38", "Si5": "Cl84 2.09, Si2 2.34, Si3 2.34, Si17 2.35", "Ga83": "Cl86 2.14, Cl85 2.14, Si2 2.38", "Cl84": "Si5 2.09"}, "loewdin_charges_e": {"Si2": -0.06, "Si5": 0.38, "Ga83": 0.56, "Cl84": -0.23, "mean of all atoms": 0.04}, "gap_eV": {"r²SCAN+rVV10": 2.05, "HSE06-D3(BJ)": 2.48}, "dipole_e_Å": -0.54}]}, "structures": {"about": "Positions in Å of the reacting groups and the atoms that hold them, with the vacuum along +z. The slab is periodic in its plane, so two bonded atoms may be printed a cell apart. The minima and saddles are r²SCAN+rVV10's.", "the path's start": "Si2 3.77 1.14 15.28; Si3 7.64 1.33 14.84; Si4 1.95 2.65 14.91; Si5 5.56 2.33 14.50; Si14 3.90 0.06 13.09; Si17 5.73 4.10 12.98; Ga83 3.96 0.57 19.00; Cl84 5.36 2.16 18.90; Cl85 1.89 0.92 18.84; Cl86 4.61 -1.25 19.84", "the path's end": "Si2 3.83 1.37 14.85; Si3 7.71 1.34 14.87; Si4 1.91 2.72 14.88; Si5 5.78 2.67 14.84; Si14 3.84 -0.04 12.97; Si17 5.77 4.10 12.97; Ga83 3.84 0.51 17.07; Cl84 5.72 3.75 16.63; Cl85 2.07 0.65 18.27; Cl86 5.52 -0.09 18.26"}, "run_times": ["relaxations with the learned potential PET-MAD and D3(BJ) (82 atoms): 29 s on 8 vCPUs (AMD EPYC).", "search for the step's paths with the learned potential PET-MAD and D3(BJ) (86 atoms): 805 s on 16 vCPUs (AMD EPYC).", "r²SCAN+rVV10 relaxation in our DFT code, with the learned potential PET-MAD choosing the steps (82 atoms): 39 s on 16 vCPUs (AMD EPYC).", "r²SCAN+rVV10 single point in our DFT code, with a search for lower electronic states, 3 runs (82 to 86 atoms): 68 to 92 s each on 16 vCPUs (AMD EPYC).", "r²SCAN+rVV10 relaxation of a molecule in our DFT code, with the learned potential PET-MAD choosing the steps (4 atoms): 15 s on 8 vCPUs (AMD EPYC).", "r²SCAN+rVV10 single point of a molecule in our DFT code, with a search for lower electronic states (4 atoms): 17 s on 8 vCPUs (AMD EPYC).", "r²SCAN+rVV10 search for saddles and their ends in our DFT code, with the learned potential PET-MAD choosing the steps (86 atoms): 222 s on 16 vCPUs (AMD EPYC).", "rev-vdW-DF2 single point of a molecule in our DFT code, with a search for lower electronic states (4 atoms): 13 s on 8 vCPUs (AMD EPYC).", "RPBE single point of a molecule in our DFT code, with a search for lower electronic states (4 atoms): 8 s on 8 vCPUs (AMD EPYC).", "HSE06-D3(BJ) single point of a molecule in our DFT code, with a search for lower electronic states (4 atoms): 15 s on 8 vCPUs (AMD EPYC).", "rev-vdW-DF2 single point in our DFT code, with a search for lower electronic states, 2 runs (82 to 86 atoms): 45 to 55 s each on 16 vCPUs (AMD EPYC).", "RPBE single point in our DFT code, with a search for lower electronic states, 2 runs (82 to 86 atoms): 38 to 43 s each on 16 vCPUs (AMD EPYC).", "HSE06-D3(BJ) single point in our DFT code, with a search for lower electronic states, 2 runs (82 to 86 atoms): 13 to 24 s each on one H200.", "r²SCAN+rVV10 force constants by finite differences in our DFT code, 2 runs (82 to 86 atoms): 237 to 776 s each on 16 vCPUs (AMD EPYC).", "r²SCAN+rVV10 force constants by finite differences in our DFT code (4 atoms): 50 s on 8 vCPUs (AMD EPYC).", "single points of a molecule or a capped cluster in HSE06-D3(BJ), ωB97M-V, r²SCAN+rVV10, in a triple-zeta basis, in our DFT code, 3 runs (4 to 22 atoms): 9 to 46 s each on 8 vCPUs (AMD EPYC).", "CCSD(T) of a molecule or a capped cluster in a triple-zeta basis, with MP2 in a quadruple-zeta one, in our DFT code (18 atoms): 57 s on 16 vCPUs (AMD EPYC).", "CCSD(T) of a molecule or a capped cluster in a triple-zeta basis, with MP2 in a quadruple-zeta one, in our DFT code (4 atoms): 20 s on 8 vCPUs (AMD EPYC).", "CCSD(T) of a molecule or a capped cluster in a triple-zeta basis, with MP2 in a quadruple-zeta one, in our DFT code (22 atoms): 115 s on 32 vCPUs (AMD EPYC)."]}